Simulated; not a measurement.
{"formula": "CuP4Se3Cl", "space_group": "P2_1/c", "property": "relaxed structure and formation energy", "method": {"name": "r²SCAN+rVV10", "program": "dft", "known_error": "On layered crystals in our tests, it missed measured formation enthalpies by 0.08 eV per atom and volumes by 1.9% on average. Its competing phases and elements may have used any of our builds. Put on one zero, their energies agreed within 0.13 meV per atom in nine of ten, but about one magnetic run in fifty ended in another state."}, "notes": ["The hull is built from a list of measured and predicted phases of these elements, in the same method. Most of those were relaxed by a learned potential and then loosely by DFT, which in a few left the potential's cell as it was.", "In our tests the cohesive energies of 22 transition metals missed by 0.4 eV per atom on average, and a compound carries its elements' errors in proportion.", "A label such as P1 counts that element's sites, in the structure's order.", "Our list of phases has no other structure of this formula, so none was compared.", "r²SCAN binds monovalent Cu in halides too weakly against divalent Cu and the metal, by 0.3 to 0.5 eV for each Cu atom in our tests against measurement. So it makes the real CuCl, CuBr and CuI unstable, and halides with less Cu too stable.", "r²SCAN+rVV10 puts Cu's and Ag's filled d levels too high, so such a compound's gap is typically 0.6 to 1.1 eV too narrow, and can close."], "values": {"formation_energy_eV_per_atom": -0.237, "energy_above_hull_meV_per_atom": 17, "cohesive_energy_eV_per_atom": 3.32, "band_gap_eV": 1.67, "gap_is_direct": false, "least_direct_gap_eV": 1.72, "density_g_per_cm3": 3.53, "volume_Å3_per_atom": 24.0, "magnetic_order": "none", "dimensions_of_bonding": 2, "is_polar": false, "nearest_neighbours_Å": {"P–P": 2.21, "Cu–P": 2.22, "P–Se": 2.24, "Cu–Cl": 2.28}, "neighbours": {"Cu": "2 P at 2.22 and 2.23 Å and 2 Cl at 2.28 and 2.32 Å [CuP₂Cl₂ tetrahedron, angles 104 to 115°]", "P1 and P2": "2 P at 2.21 to 2.26 Å, 1 Cu at 2.22 to 2.23 Å and 1 Se at 2.24 to 2.25 Å", "P3": "2 P at 2.24 and 2.26 Å and 1 Se at 2.25 Å", "P4": "3 Se (2 at 2.26 and 1 at 2.28 Å)", "Se1, Se2 and Se3": "2 P at 2.24 to 2.28 Å (99 to 100° apart)", "Cl": "2 Cu at 2.28 and 2.32 Å (120° apart)"}, "shortest_distances_of_other_pairs_Å": {"Cu–Cu": 4.0}, "lowest_mixture_of_other_formulas": [{"formula": "CuP4Se4Cl", "space_group": "Cmce", "share_of_atoms": 0.821, "formation_energy_eV_per_atom": -0.244, "structure_is_by_analogy": true}, {"formula": "Cu2P7", "space_group": "C2/m", "share_of_atoms": 0.13, "formation_energy_eV_per_atom": -0.149, "structure_is_from": "the Materials Project"}, {"formula": "PCl3", "space_group": "P2_12_12_1", "share_of_atoms": 0.039, "formation_energy_eV_per_atom": -0.875, "structure_is_by_analogy": true}, {"formula": "PSe", "space_group": "P2_1/c", "share_of_atoms": 0.01, "formation_energy_eV_per_atom": -0.082, "structure_is_from": "the Materials Project"}], "energy_above_that_mixture_meV_per_atom": 17}, "structure": {"cell": {"a": 12.327, "b": 11.196, "c": 6.378, "beta": 100.96}, "sites": [["Cu", "4e", 0.0165, 0.1425, 0.24], ["P", "4e", 0.1438, 0.5698, 0.2076], ["P", "4e", 0.1591, 0.0435, 0.431], ["P", "4e", 0.221, 0.6469, 0.9477], ["P", "4e", 0.4091, 0.0355, 0.7761], ["Se", "4e", 0.2829, 0.5178, 0.4732], ["Se", "4e", 0.3068, 0.1604, 0.5394], ["Se", "4e", 0.404, 0.632, 0.0716], ["Cl", "4e", 0.0294, 0.1677, 0.8901]], "relaxed_in": "r²SCAN+rVV10", "before_relaxation": {"source": "a calculated one from the Materials Project", "space_group": "P2_1/c", "cell": {"a": 12.522, "b": 11.629, "c": 6.556, "beta": 101.05}, "sites": [["Cu", "4e", 0.0163, 0.1429, 0.2391], ["P", "4e", 0.1428, 0.5688, 0.2023], ["P", "4e", 0.1582, 0.0421, 0.4314], ["P", "4e", 0.2199, 0.642, 0.9475], ["P", "4e", 0.4064, 0.0327, 0.7712], ["Se", "4e", 0.2807, 0.5185, 0.4623], ["Se", "4e", 0.3054, 0.1539, 0.5395], ["Se", "4e", 0.4007, 0.6287, 0.0704], ["Cl", "4e", 0.0268, 0.1727, 0.8958]]}}, "notes_on_the_results": {"notes": ["DFT reaches this structure both by itself and after a learned potential has taken the relaxation's first steps. No distortion of lower symmetry was looked for, except any that an order of spins or orbitals brings, so the crystal may be unstable against one.", "Through their 1 Se, P1 to P3 each share a corner with 1 P (P–Se–P 99 to 100°). Through its 3 Se, P4 shares corners with 3 P (P–Se–P 99 to 100°). That count leaves out Cu and Cl.", "The strongest bonds, judged by their lengths, form layers, and the shortest contact between those is P–P at 3.37 Å.", "The formation energy is relative to fcc Cu, black P (measured enthalpies usually start from red P or else from white P, which lies higher), trigonal Se and Cl₂ molecules.", "The relaxed crystal is itself among the listed phases, one from the Materials Project, and the Materials Project or the COD lists a sample in its space group.", "No moments survive from a start with parallel spins.", "The band gap is indirect, from the zone-boundary point k = (0.5, 0, 0) to a point near k = (0.63, 0.02, −0.37). The least direct gap lies at a point near k = (0.39, 0.06, 0.29). Here k is in the reciprocal axes of the conventional cell."]}, "run_times": {"relaxation_and_ground_state": ["The learned potential PET-MAD, first guess at the structure, which DFT may not use (36 atoms): 12 s on 4 vCPUs (AMD EPYC).", "r²SCAN+rVV10 single point, 2 runs (36 atoms, 12 k-points, spin-polarised): 15 to 20 s each on 16 vCPUs (AMD EPYC).", "r²SCAN+rVV10 relaxation, 4 runs (36 atoms): from 19 s (6 k-points, 6 steps) to 22 s (54 k-points, 2 steps) on 16 vCPUs (AMD EPYC), summing to 82 s.", "r²SCAN+rVV10 single point with band energies, 4 runs (36 atoms, 12 k-points): from 15 s (bands at 15 k-points) to 1.9 min (bands at 61 k-points) on 16 vCPUs, summing to 3.5 min.", "Together these used 87 vCPU-minutes."]}}